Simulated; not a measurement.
{"formula": "PbF2", "space_group": "Fm-3m", "property": "relaxed structure and ground state", "method": {"name": "r²SCANh", "program": "dft", "in_general": "The crystal is relaxed with density functional theory in a plane-wave PAW code, using r²SCANh, a hybrid of r²SCAN with a tenth of exact exchange, with spin. DFT starts from a learned potential's guess (PET-MAD or PET-OMat) where that lies near the starting structure, and from the starting structure too where the guess goes far. A few collinear magnetic orders are tried wherever a moment survives, and the relaxation keeps the starting symmetry unless such an order lowers it. All this is at 0 K, for perfectly ordered crystals, without zero-point energy, spin–orbit coupling, a Hubbard U or long-range dispersion forces. Here r²SCAN relaxes each crystal first and searches its magnetic orders. r²SCANh then relaxes it again on a coarser k-mesh, and its energy is corrected to the usual mesh by the change that r²SCAN shows between the two. That leaves an error of about 2 meV per atom in an insulator, and up to 20 in a metal. Where both functionals give a crystal no moments and a gap of over 0.15 eV, and r²SCAN shows that the coarser mesh displaces its structure, that is corrected in the same way.", "caveats": ["Spin–orbit coupling, which is left out, may narrow this gap. In our tests on 186 insulators with lead, pooled over methods from PBE and r²SCAN to hybrids and G₀W₀, it took 0.3 eV off the gap in the median, and up to 1.4."]}, "structure": {"cell": {"a": 5.913}, "sites": [["Pb", "4a", 0, 0, 0], ["F", "8c", 0.25, 0.25, 0.25]], "relaxed_in": "r²SCANh", "starting_structure": "a measured one from the Crystallography Open Database", "before_relaxation": {"space_group": "Fm-3m", "cell": {"a": 5.94}, "sites": [["Pb", "4a", 0, 0, 0], ["F", "8c", 0.25, 0.25, 0.25]]}}, "values": {"volume_Å3_per_atom": 17.23, "density_g_per_cm3": 7.88, "formation_energy_eV_per_atom": -2.56, "band_gap_eV": 5.68, "least_direct_gap_eV": 5.82, "magnetic_order": "none"}, "measured": ["Measured at an unlisted temperature: a = 5.940 Å (Achary and Tyagi, Powder Diffraction, 2005; COD 9014557). The relaxed volume is 1.4% smaller."], "notes_on_the_results": {"notes": ["Relaxed PbF₂: space group Fm-3m, 3 atoms in the primitive cell, 17.23 Å³ per atom, 7.88 g/cm³", "Neighbours: Pb has 8 F at 2.56 Å [PbF₈ cube]. F has 4 Pb at 2.56 Å.", "Formation energy: −2.560 eV per atom, from fcc Pb (space group Fm-3m) and F₂ molecules.", "Magnetism: no moments.", "r²SCAN had relaxed the crystal to 17.30 Å³ per atom.", "Band gap (r²SCANh): 5.68 eV, indirect, from W to X. The least direct gap is 5.82 eV, at X. Spin–orbit coupling, which is left out, may narrow this gap. In our tests on 186 insulators with lead, pooled over methods from PBE and r²SCAN to hybrids and G₀W₀, it took 0.3 eV off the gap in the median, and up to 1.4. On this structure r²SCAN's gap is 4.93 eV, and its least direct gap is 5.07 eV."]}, "run_times": {"this_calculation": ["r²SCAN single point, 3 runs (3 atoms): from 1 s (4×4×4 k-mesh) to 3 s (6×6×6 k-mesh, spin-polarised) on 4 vCPUs (Intel Xeon), summing to 6 s.", "r²SCAN relaxation, 2 runs (3 atoms): 3 s (6×6×6 k-mesh, 4 steps) and 3 s (9×9×9 k-mesh, 2 steps) on 4 vCPUs (Intel Xeon).", "r²SCANh relaxation (3 atoms, 4×4×4 k-mesh, 4 steps): 23 s on 16 vCPUs (Intel Xeon).", "r²SCAN single point with band energies, 2 runs (3 atoms, 6×6×6 k-mesh): 1 s (bands at 9 k-points) and 2 s (bands at 47 k-points) on 4 vCPUs (Intel Xeon).", "r²SCANh single point with band energies, 2 runs (3 atoms, 5×5×5 k-mesh): 4 s (bands at 1 k-point) and 5 s (bands at 3 k-points) on 16 vCPUs (Intel Xeon).", "Together these used 9.5 vCPU-minutes."]}}